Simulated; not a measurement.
{"formula": "La3YSc4O12", "space_group": "Pm", "property": "refractive index and optical absorption", "method": {"name": "r²SCAN by independent particles, moved to HSE06's gap, without excitons, local fields, phonons or spin–orbit coupling", "program": "dft", "known_error": "In our tests on 54 crystals with direct gaps over 1.2 eV, it missed the refractive index measured below the gap by 3% on average, while Abbe numbers were about a quarter too high, and absorption near the edge was often only half the measured."}, "notes": ["r²SCAN misplaces the f levels of La, so the transitions from or to them are unreliable.", "The remaining notes are on the crystal's structure and ground state.", "The gap in r²SCAN is typically 20 to 30% too narrow, by our tests."], "structure": {"cell": {"a": 5.615, "b": 8.053, "c": 5.783, "beta": 90.09}, "sites": [["La", "1a", 0, 0, 0], ["La", "1a", 0.4758, 0, 0.4926], ["La", "1b", 0.4996, 0.5, 0.5888], ["Y", "1b", 0.9705, 0.5, 0.101], ["Sc", "2c", 0.4875, 0.2546, 0.0416], ["Sc", "2c", 0.9912, 0.2534, 0.5444], ["O", "1a", 0.5857, 0, 0.07], ["O", "1a", 0.8922, 0, 0.5778], ["O", "1b", 0.0897, 0.5, 0.4876], ["O", "1b", 0.3607, 0.5, 0.008], ["O", "2c", 0.1942, 0.1965, 0.2468], ["O", "2c", 0.2945, 0.2012, 0.7395], ["O", "2c", 0.6984, 0.308, 0.3333], ["O", "2c", 0.7962, 0.3144, 0.8484]], "relaxed_in": "r²SCAN", "starting_structure": "a calculated one from the Materials Project"}, "values": {"refractive_index_at_long_wavelengths": 2.03, "electronic_permittivity": 4.12, "refractive_index_at_589_nm": 2.07, "refractive_index_at_589_nm_by_polarisation": {"along b": 2.04, "at 17° from c": 2.07, "at 17° from a": 2.08}, "birefringence_at_long_wavelengths": 0.038, "birefringence_at_589_nm": 0.041, "abbe_number": 42, "onset_of_direct_absorption_at_1_per_μm_eV": 6.05, "onset_above_band_gap_eV": 0.13, "onset_of_direct_absorption_at_10_per_μm_eV": 6.36, "direct_absorption_at_589_nm_per_μm": 0, "efficiency_of_an_ideal_solar_cell_0.5_μm_thick_by_direct_absorption_percent": 0.0}, "ground_state": {"method": "r²SCAN", "program": "dft", "energy_above_hull_meV_per_atom": 13, "magnetic_order": "none"}, "notes_on_the_results": {"notes": ["Every transition is moved up by 1.33 eV, which makes the least direct gap 5.92 eV, as in HSE06. That is also its band gap.", "The transition across r²SCAN's least direct gap, at Γ, is weak: its Kane energy 2|p|²/m is 0.36 eV, as a mean over polarisations. That is summed over the 2 transitions within about 0.03 eV of the lowest. The first transition at that point whose mean Kane energy is 1 eV or more lies 0.86 eV higher.", "Some polarisation reaches 1 per μm at 5.97 eV, and at 6.19 eV all of them do, a spread of 0.21 eV. The first polarisation lies along c and the last at 3° from a, 86° apart.", "Up to 13 eV, the mean ε₂, smoothed, has a peak of 6.9 at 9.6 eV.", "The onsets share the error of HSE06's gap. In our tests on crystals other than halides to which it gave 4 to 6 eV, HSE06 missed 14 measured band gaps by 0.4 eV on average, nearly always too narrow, and 28 edges of absorption by as much, either way."]}, "run_times": {"this_property": ["HSE06 single point with band energies (20 atoms, 24 k-points, bands at 6 k-points): 42 s on 16 vCPUs (AMD EPYC).", "r²SCAN single point with independent-particle optics, 2 runs (20 atoms, 72 k-points): 72 s (1 k-point for the optics, 98 empty bands) and 15 min (119 empty bands) on 4 vCPUs (AMD EPYC).", "Together these used 77 vCPU-minutes."]}}